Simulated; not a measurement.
{"formula": "Mn(BH4)2", "space_group": "I4_1/acd", "property": "electric field gradients and quadrupole couplings", "method": {"name": "r²SCAN", "program": "dft", "known_error": "In our tests on 74 crystals, none a known magnet or with a U, 83 quadrupole couplings lay typically 10% from the measured ones, but small ones can be far off, and in four salts with nearly degenerate d orbitals Fe's Mössbauer splittings were mostly 1.6 to 3 times too large."}, "notes": ["The gradients are for atoms at rest. Vzz is the tensor's principal value of largest size. A coupling is the size of eQVzz/h, for the isotope's tabulated quadrupole moment Q (Stone, IAEA, INDC(NDS)-0833, 2021). A site's number counts its element's sites in the structure's order.", "The gradients are those of the magnetic state, whose order, uneven filling of the orbitals or slight distortion can give a site a gradient or an asymmetry that the structure's symmetry forbids. Where it makes a site's atoms differ, the largest is given. An NQR line leaves out the hyperfine field of that order, which would split it.", "Our tests had no ²H.", "The remaining notes are on the crystal's structure and ground state.", "The measured crystal that matches it was made under high pressure, and may be only metastable at normal pressure.", "r²SCAN can choose the wrong magnetic order, or give one to a crystal that really has none."], "caution": "Some of these results are doubtful; see the notes after them.", "values": {"sites": {"Mn": {"Vzz_1e21_V_per_m2": 0.96, "asymmetry": 0.82, "isotope": "55Mn", "quadrupole_coupling_size_MHz": 7.64, "highest_NQR_line_MHz": 2.08}, "B": {"Vzz_1e21_V_per_m2": 0.4, "asymmetry": 0.01, "Vzz_axis": "at 55° to the line to its nearest atom, an H", "isotope": "11B", "quadrupole_coupling_size_MHz": 0.392, "highest_NQR_line_MHz": 0.196}, "H1": {"Vzz_1e21_V_per_m2": 1.7, "asymmetry": 0.22, "isotope": "2H", "quadrupole_coupling_size_MHz": 0.117, "highest_NQR_line_MHz": 0.095}, "H2": {"Vzz_1e21_V_per_m2": 1.74, "asymmetry": 0.2, "isotope": "2H", "quadrupole_coupling_size_MHz": 0.12, "highest_NQR_line_MHz": 0.096}}}, "structure": {"origin_choice": 2, "cell": {"a": 7.534, "c": 12.436}, "sites": [["Mn", "8b", 0, 0.25, 0.125], ["B", "16e", 0.0352, 0, 0.25], ["H", "32g", 0.0611, 0.0038, 0.8294], ["H", "32g", 0.1197, 0.1184, 0.9954]], "relaxed_in": "r²SCAN", "starting_structure": "a measured one from the Crystallography Open Database"}, "ground_state": {"method": "r²SCAN", "program": "dft", "energy_above_hull_meV_per_atom": 2, "magnetic_order": "antiferromagnetic"}, "notes_on_the_results": {"notes": ["Among the atoms of B, Vzz lies along 4 different directions.", "By Löwdin's projections, B's p orbital along the axis of Vzz holds 0.99 electrons, and the two across it 0.93 each on average. These counts move charge from anions to cations, so they compare only between sites with like neighbours, and to about 0.03 electron. In our tests an imbalance of under 0.2 electron followed the gradient poorly.", "Where the asymmetry is near 1, Vzz's sign and axis say little.", "The remaining notes are on the crystal's structure and ground state.", "Its volume ends 6% smaller than in the measured structure from which it began, which is beyond the usual error.", "Without a U, the gap in r²SCAN of a compound with moments on an open d shell can be several times too narrow."]}, "run_times": {"this_property": ["r²SCAN single point with electric field gradients (44 atoms, 5×5×5 k-mesh, spin-polarised): 23 s on 16 vCPUs (AMD EPYC).", "r²SCAN single point (44 atoms, 5×5×5 k-mesh, spin-polarised): 27 s on 16 vCPUs (AMD EPYC).", "Together these used 13 vCPU-minutes."]}}